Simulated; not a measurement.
{"formula": "SrIn(BF4)F2", "space_group": "P1", "property": "large polarons", "method": {"name": "r²SCAN+rVV10, by Fröhlich's model and Feynman's solution of it, from the band masses, the Born charges and the vibrations at Γ, with the response to a field in r²SCAN", "program": "dft", "known_error": "In our tests on six simple semiconductors and halides, the electrons' coupling lay within 20% of the value that follows from measurements in five (listed by Devreese, arXiv:cond-mat/0004497) and was half of it in CuCl (whose measured phonon we took from memory), and holes, edges of d or f bands and compounds of Pb, Bi or Po weren't tested."}, "notes": ["Spin–orbit coupling is left out. Where an edge is made of the levels of In, other than s levels, it can change that carrier's mass severalfold, and the other values change with the mass.", "Masses are in electron masses, at the polar phonons' energy from each band edge, and α is the Fröhlich coupling. The model leaves out short-range forces, which can trap a carrier whatever its α.", "Here k is in the reciprocal vectors of the cell that is given.", "The remaining notes are on the crystal's structure and ground state.", "The gap of a halide in r²SCAN+rVV10 is typically 25 to 35% too narrow, by our tests."], "caution": "Some of these results are doubtful; see the notes after them.", "structure": {"cell": {"a": 4.458, "b": 4.981, "c": 7.301, "alpha": 77.49, "beta": 75.35, "gamma": 77.27}, "sites": [["Sr", "1a", 0, 0, 0], ["In", "1a", 0.6088, 0.6736, 0.6306], ["B", "1a", 0.2712, 0.3758, 0.2059], ["F", "1a", 0.1149, 0.6022, 0.296], ["F", "1a", 0.2186, 0.4452, 0.0139], ["F", "1a", 0.154, 0.1328, 0.2919], ["F", "1a", 0.5691, 0.8795, 0.9138], ["F", "1a", 0.5938, 0.3318, 0.1966], ["F", "1a", 0.9627, 0.3489, 0.7319]], "relaxed_in": "r²SCAN+rVV10", "starting_structure": "a calculated one from the Alexandria database"}, "values": {"electron_frohlich_coupling": 6.63, "electron_polaron_binding_meV": null, "electron_polaron_mass_m_e": null, "hole_frohlich_coupling": 14.3, "hole_polaron_binding_meV": null, "hole_polaron_mass_m_e": null, "mean_longitudinal_polar_phonon_meV": 32}, "ground_state": {"method": "r²SCAN+rVV10", "program": "dft", "energy_above_hull_meV_per_atom": 127, "magnetic_order": "none"}, "notes_on_the_results": {"notes": ["ε∞ is 2.37 and ε₀ is 6.67, and 1/ε∞ − 1/ε₀, as a mean over directions, is 0.270. The longitudinal polar modes that screen most lie between 11 and 135 meV. One mean stands for them only roughly.", "Electrons, at the zone-boundary point k = (0.5, 0, 0): the conductivity mass is 0.98, and α uses ⟨√m⟩² = 1.2. Summed over the polar modes, α is 6.63, and with a mean phonon of 32 meV the length √(ħ/2mω) is 10.0 Å. The polaron is bound by 244 meV, and its mass is 36. With the band's anisotropy, the coupling is taken to add to the polaron's mass as α = 8.20 would in a round band. By direction and band, the masses run from about 0.47 to 2.8 or more, so one mass stands for them only roughly. The polaron's binding and mass count as no value, since so strongly coupled a carrier may well trap itself and hop, which a large polaron's model doesn't describe. Another valley at the zone-boundary point k = (0, 0.5, 0), 0.10 eV further from the gap, is left out.", "Holes, at a point near k = (0.45, −0.28, 0.32): the conductivity mass is 3.5, and α uses ⟨√m⟩² = 5.5. Summed over the polar modes, α is 14.28, and with a mean phonon of 32 meV the length √(ħ/2mω) is 4.7 Å. The polaron is bound by 786 meV, and its mass is 9500. With the band's anisotropy, the coupling is taken to add to the polaron's mass as α = 19.86 would in a round band. By direction and band, the masses run from about 1.5 to 24 or more, so one mass stands for them only roughly. The polaron's binding and mass count as no value, since so strongly coupled a carrier may well trap itself and hop, which a large polaron's model doesn't describe.", "The remaining notes are on the crystal's structure and ground state.", "The crystal's relaxation moved far from the starting structure."]}, "run_times": {"this_property": ["r²SCAN+rVV10 finite-difference Γ-point phonons with their ground state (9 atoms, 75 k-points): 1.9 min on 16 vCPUs (Intel Xeon).", "r²SCAN DFPT permittivity and Born charges with their ground state (9 atoms, 75 k-points, further k-points of its own for the field's response): 21 s on 16 vCPUs (Intel Xeon).", "r²SCAN+rVV10 single point with band energies, 2 runs (9 atoms, 75 k-points): 11 s (bands at 189 k-points) and 12 s (bands at 393 k-points) on 16 vCPUs (Intel Xeon).", "r²SCAN+rVV10 single point with band energies, 4 runs (9 atoms, 75 k-points): from 5 s (bands at 1 k-point) to 6 s (bands at 7 k-points) on 4 vCPUs (AMD EPYC), summing to 23 s.", "Together these used 43 vCPU-minutes."]}}